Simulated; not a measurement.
{"material": "ScAs on InP(110)", "family": "semiconductors under one contact", "design": {"semiconductor": "InP", "face": "(110)", "contact": "ScAs"}, "name": "ScAs on InP(110)", "semiconductor": "InP", "semiconductor_face": "(110)", "contact": "ScAs", "contact_structure": "rock salt", "contact_space_group": "Fm-3m", "spin": "none, so any magnetic order is left out", "terminating_element": null, "segregated_element": null, "method": "Periodic cells of alternating semiconductor and contact, each with two interfaces and its own orientation of the contact, which takes the strain. The learned potential PET-MAD chose each cell's endings and arrangement. Our DFT code then relaxed all but the semiconductor's middle in r²SCAN (PAW, 480 eV). A barrier joins r²SCAN's Fermi level to the bulk's HSE06 band edges through the electrostatic potential in that middle, with spin–orbit coupling in the valence edge. It and the interface energy are means of the cell's two interfaces. The interface energy is against the bulk semiconductor and the strained contact, whose strain energy is the learned potential's, at the chemical potentials given, which are in the middle of any range that is left free, and against the pure element for any added atoms. That with no reservoir has each cell at the potentials that favour it least, of those that the two crystals allow. A relaxation has settled once its forces are under 0.12 eV/Å and the next step promises under 0.03 eV, or once they are under 0.35 eV/Å and two steps have gained under 0.03 eV.", "check_against_measurements": {"summary": "The calculated electron barriers were compared with 84 published values, for cleanly laid metals and a few silicides on 16 semiconductors, and their difference between two semiconductors under one contact was 0.42 eV off (root mean square), or 0.38 eV without two partly finished cases. Diamond, SiC, GaN and ZnO were then set aside, as their barriers had been 0.6 to 1.2 eV off in separate checks of changing the contact, and on the other eleven it was 0.30 eV off, against 0.58 eV for predicting none, with barriers that were 0.16 eV too low on average, and nearly 0.4 eV on ZnS, ZnTe and CdTe. The difference between two contacts on one III–V crystal was worse than predicting none, and so was that between two nitrides or other such compounds on Si or Ge. On Ge, counting a later comparison, six of the seven contacts that were calculated under 0.35 eV measure 0.49 to 0.60. The ordered alloys, InAs, GaSb, AlSb, AlP, BP, BAs, BeTe, CdSe, the polar faces of CdS, compound contacts on any of these but Si and Ge, hole barriers, interface energies and the effect of changing the face are unchecked.", "properties": {"electron barrier": {"bar": "missed, with an error in a change of 0.42 eV, against a bar of 0.40 and 1.50 for predicting no change, once two partly finished cases are counted", "least_change_taken_as_resolved": "0.45 eV"}}, "failed": {"a barrier's change between two contacts on one III–V crystal": "an error in a change of 0.22 eV, against a bar of 0.40 and 0.17 for predicting no change", "a barrier's change between two nitrides or other such compounds on Si or Ge": "an error in a change of 0.36 eV, against a bar of 0.40 and 0.26 for predicting no change"}}, "notes": ["arsenic's chemical potential is against its layers as r²SCAN relaxed them, which lie much further apart than in grey arsenic", "every interface is clean and at 0 K; the search lets the outer 3 to 4 Å of each crystal mix, which for a reactive metal can take up most or all of the contact, as that may be only 11 Å thick", "the search is short and can miss the lowest arrangement, and the barriers have no image lowering or band bending", "the k-mesh is shifted to leave out the zone's centre, so states at a band's very edge aren't sampled; a negative barrier means that the Fermi level lies in the band, and its size is rough", "VASP supplied the band edges' small steps from the k-mesh to the true extrema, and the spin–orbit shift"], "caution": "Some of these results are doubtful; see the notes after them.", "electron_barrier_eV": 0.27, "hole_barrier_eV": 1.07, "hse06_band_gap_eV": 1.34, "interface_energy_J_per_m2": 0.8, "interface_energy_with_no_reservoir_J_per_m2": 1.85, "values_are": "means over the cells", "cells_without_a_result": 0, "barrier_standard_error_eV": 0.27, "barrier_standard_error_is": "from the difference between a cell's two interfaces", "chemical_potentials_against_the_elements_eV": {"In": -0.38, "P": -0.38, "Sc": -1.61, "As": -1.61}, "cells": [{"contact_face": "(110)", "contact_strains_percent": [-6.6, -6.6], "area_angstrom2": 73.9, "formula": "As25In39P39Sc31", "electron_barrier_eV": 0.27, "hole_barrier_eV": 1.07, "interface_energy_J_per_m2": 0.8, "rough_electron_barriers_at_the_semiconductors_upper_and_lower_faces_from_the_field_in_its_middle_eV": [0.54, 0.0], "depth_of_the_deepest_atom_whose_bonding_differs_from_the_bulks_angstrom": 4.0, "k_mesh": [4, 4, 1], "largest_force_eV_per_angstrom": 0.094, "relaxation_settled": true, "thickest_mixed_layer_angstrom": 2.8, "contact_atoms": 56, "contact_atoms_over_3.6_angstrom_from_the_semiconductors": 35, "structure_from_the_learned_potential": {"lattice_angstrom": [[4.174, 5.904, 0.0], [-8.349, 5.904, 0.0], [1.746, -0.807, 41.598]], "species": ["As", "As", "Sc", "As", "As", "Sc", "Sc", "Sc", "Sc", "Sc", "P", "Sc", "Sc", "As", "As", "As", "Sc", "Sc", "P", "P", "In", "In", "In", "P", "In", "P", "In", "P", "In", "P", "In", "P", "In", "P", "In", "P", "P", "P", "In", "In", "In", "In", "In", "In", "P", "P", "P", "In", "In", "In", "P", "P", "P", "In", "In", "In", "P", "P", "P", "In", "In", "In", "P", "P", "P", "In", "In", "In", "P", "P", "P", "In", "In", "In", "P", "P", "P", "P", "In", "P", "In", "In", "P", "In", "In", "P", "P", "In", "Sc", "In", "In", "In", "P", "P", "Sc", "As", "As", "P", "Sc", "Sc", "P", "Sc", "Sc", "Sc", "Sc", "Sc", "As", "As", "As", "As", "Sc", "Sc", "Sc", "Sc", "As", "As", "As", "As", "Sc", "Sc", "Sc", "Sc", "As", "As", "As", "As", "Sc", "Sc", "Sc", "Sc", "As", "As", "As", "As"], "cartesian_positions_angstrom": [[-4.885, 5.091, -17.99], [1.312, 4.949, -17.994], [-2.85, 3.518, -17.989], [-0.776, 2.038, -17.938], [-2.844, 7.932, -17.925], [-0.753, 6.46, -17.929], [-4.901, 9.437, -17.916], [-7.035, 6.491, -17.914], [-1.709, 9.521, -16.128], [2.356, 6.314, -16.046], [-3.862, 10.888, -15.998], [0.255, 3.561, -15.988], [-3.925, 6.493, -15.903], [0.372, 7.98, -15.896], [-1.921, 4.917, -15.866], [-5.962, 8.049, -15.746], [-0.862, 6.515, -14.194], [-7.035, 6.326, -14.078], [-4.967, 4.842, -13.878], [1.101, 5.023, -13.83], [-1.566, 2.417, -13.844], [-2.682, 8.777, -13.548], [-5.381, 9.375, -13.168], [-2.001, 7.177, -11.596], [-4.276, 5.852, -11.592], [-6.306, 7.467, -11.574], [4.068, 5.859, -11.452], [-2.029, 1.716, -11.388], [0.294, 5.905, -11.381], [-4.23, 4.448, -9.462], [-2.064, 8.772, -9.458], [-4.144, 10.288, -9.38], [-6.248, 8.819, -9.372], [0.068, 4.453, -9.352], [-2.089, 3.097, -9.296], [-2.093, 7.358, -7.336], [-2.06, 1.498, -7.317], [-6.264, 7.359, -7.306], [-4.192, 5.887, -7.309], [-4.168, 11.792, -7.29], [0.026, 5.946, -7.259], [-2.087, 8.855, -5.218], [-6.262, 8.855, -5.218], [-2.087, 2.952, -5.218], [-4.174, 4.428, -5.218], [-4.174, 10.331, -5.218], [0.0, 4.428, -5.218], [-4.174, 5.904, -3.131], [-4.174, 11.807, -3.131], [0.0, 5.904, -3.131], [-2.087, 7.38, -3.131], [-6.262, 7.38, -3.131], [2.087, 7.38, -3.131], [-2.087, 8.855, -1.044], [-6.262, 8.855, -1.044], [-2.087, 2.952, -1.044], [-4.174, 4.428, -1.044], [-4.174, 10.331, -1.044], [0.0, 4.428, -1.044], [-4.174, 5.904, 1.044], [-8.349, 5.904, 1.044], [0.0, 5.904, 1.044], [-2.087, 7.38, 1.044], [-6.262, 7.38, 1.044], [2.087, 7.38, 1.044], [-2.087, 8.855, 3.131], [-6.262, 8.855, 3.131], [-2.087, 2.952, 3.131], [-4.174, 4.428, 3.131], [-4.174, 10.331, 3.131], [0.0, 4.428, 3.131], [-4.174, 5.904, 5.218], [-8.349, 5.904, 5.218], [0.0, 5.904, 5.218], [-2.087, 7.38, 5.218], [-6.262, 7.38, 5.218], [2.087, 7.38, 5.218], [-4.19, 4.299, 7.146], [-2.018, 2.957, 7.271], [0.093, 4.364, 7.316], [-2.175, 8.822, 7.359], [-6.081, 8.684, 7.486], [-4.152, 10.477, 7.48], [-4.791, 6.061, 8.798], [-0.307, 5.914, 9.359], [1.793, 7.443, 9.338], [-2.303, 7.566, 9.621], [3.797, 5.918, 9.735], [-4.62, 7.832, 10.967], [-5.383, 4.105, 11.051], [0.407, 3.89, 11.193], [-2.571, 3.047, 11.382], [-7.216, 7.261, 11.382], [-5.351, 10.164, 11.528], [-4.2, 11.655, 13.335], [1.923, 7.161, 13.44], [-4.156, 7.077, 13.422], [-2.16, 10.085, 13.528], [-6.336, 8.641, 13.602], [-2.097, 5.57, 13.713], [-0.051, 4.191, 13.735], [-0.11, 8.664, 13.848], [-5.289, 5.673, 15.477], [-3.197, 8.635, 15.478], [1.004, 5.695, 15.54], [-1.1, 2.697, 15.561], [-5.237, 10.159, 15.501], [-7.378, 7.12, 15.529], [-1.138, 7.112, 15.65], [-3.174, 4.222, 15.672], [-4.227, 11.569, 17.583], [-0.058, 8.623, 17.642], [-6.306, 8.632, 17.544], [-2.142, 5.674, 17.679], [-4.231, 7.153, 17.558], [-0.05, 4.196, 17.59], [-2.141, 10.1, 17.558], [2.033, 7.147, 17.606], [-3.188, 8.63, 19.598], [0.991, 5.664, 19.604], [-5.271, 5.68, 19.594], [-1.094, 2.72, 19.612], [-3.191, 4.192, 19.642], [-7.359, 7.147, 19.583], [-1.084, 7.171, 19.636], [-5.278, 10.09, 19.594], [-2.125, 5.701, 21.597], [-6.328, 8.596, 21.593], [-0.051, 8.633, 21.648], [-4.228, 11.568, 21.598], [2.023, 7.131, 21.637], [-2.135, 10.109, 21.638], [-0.047, 4.2, 21.634], [-4.225, 7.154, 21.644]]}, "structure_relaxed_in_r2scan": {"lattice_angstrom": [[4.174, 5.904, 0.0], [-8.349, 5.904, 0.0], [1.717, -0.76, 41.618]], "species": ["As", "As", "Sc", "As", "As", "Sc", "Sc", "Sc", "Sc", "Sc", "P", "Sc", "Sc", "As", "As", "As", "Sc", "Sc", "P", "P", "In", "In", "In", "P", "In", "P", "In", "P", "In", "P", "In", "P", "In", "P", "In", "P", "P", "P", "In", "In", "In", "In", "In", "In", "P", "P", "P", "In", "In", "In", "P", "P", "P", "In", "In", "In", "P", "P", "P", "In", "In", "In", "P", "P", "P", "In", "In", "In", "P", "P", "P", "In", "In", "In", "P", "P", "P", "P", "In", "P", "In", "In", "P", "In", "In", "P", "P", "In", "Sc", "In", "In", "In", "P", "P", "Sc", "As", "As", "P", "Sc", "Sc", "P", "Sc", "Sc", "Sc", "Sc", "Sc", "As", "As", "As", "As", "Sc", "Sc", "Sc", "Sc", "As", "As", "As", "As", "Sc", "Sc", "Sc", "Sc", "As", "As", "As", "As", "Sc", "Sc", "Sc", "Sc", "As", "As", "As", "As"], "cartesian_positions_angstrom": [[-4.867, 5.03, -17.999], [1.344, 4.926, -17.996], [-2.818, 3.481, -18.006], [-0.753, 1.989, -17.95], [-2.821, 7.892, -17.94], [-0.729, 6.424, -17.958], [-4.89, 9.391, -17.927], [-7.01, 6.44, -17.935], [-1.688, 9.465, -16.13], [2.396, 6.292, -16.043], [-3.846, 10.836, -15.974], [0.266, 3.517, -16.022], [-3.907, 6.45, -15.942], [0.401, 7.93, -15.925], [-1.887, 4.888, -15.86], [-5.956, 7.991, -15.776], [-0.824, 6.515, -14.188], [-6.974, 6.266, -14.057], [-4.942, 4.74, -13.864], [0.992, 4.861, -13.754], [-1.395, 2.404, -13.783], [-2.728, 8.683, -13.579], [-5.327, 9.393, -13.164], [-2.047, 7.159, -11.584], [-4.317, 5.839, -11.595], [-6.298, 7.491, -11.558], [4.029, 5.952, -11.522], [-2.104, 1.76, -11.389], [0.252, 5.909, -11.36], [-4.267, 4.456, -9.436], [-2.113, 8.786, -9.482], [-4.173, 10.341, -9.432], [-6.238, 8.826, -9.373], [0.062, 4.451, -9.329], [-2.112, 3.119, -9.299], [-2.112, 7.377, -7.339], [-2.064, 1.511, -7.318], [-6.28, 7.374, -7.294], [-4.21, 5.899, -7.309], [-4.174, 11.782, -7.317], [0.015, 5.958, -7.263], [-2.087, 8.855, -5.218], [-6.262, 8.855, -5.218], [-2.087, 2.952, -5.218], [-4.174, 4.428, -5.218], [-4.174, 10.331, -5.218], [0.0, 4.428, -5.218], [-4.174, 5.904, -3.131], [-4.174, 11.807, -3.131], [0.0, 5.904, -3.131], [-2.087, 7.38, -3.131], [-6.262, 7.38, -3.131], [2.087, 7.38, -3.131], [-2.087, 8.855, -1.044], [-6.262, 8.855, -1.044], [-2.087, 2.952, -1.044], [-4.174, 4.428, -1.044], [-4.174, 10.331, -1.044], [0.0, 4.428, -1.044], [-4.174, 5.904, 1.044], [-8.349, 5.904, 1.044], [0.0, 5.904, 1.044], [-2.087, 7.38, 1.044], [-6.262, 7.38, 1.044], [2.087, 7.38, 1.044], [-2.087, 8.855, 3.131], [-6.262, 8.855, 3.131], [-2.087, 2.952, 3.131], [-4.174, 4.428, 3.131], [-4.174, 10.331, 3.131], [0.0, 4.428, 3.131], [-4.174, 5.904, 5.218], [-8.349, 5.904, 5.218], [0.0, 5.904, 5.218], [-2.087, 7.38, 5.218], [-6.262, 7.38, 5.218], [2.087, 7.38, 5.218], [-4.192, 4.298, 7.133], [-2.007, 2.975, 7.273], [0.095, 4.388, 7.309], [-2.177, 8.832, 7.362], [-6.07, 8.674, 7.512], [-4.15, 10.495, 7.473], [-4.798, 6.024, 8.825], [-0.284, 5.969, 9.345], [1.811, 7.472, 9.344], [-2.308, 7.584, 9.625], [3.801, 5.938, 9.727], [-4.625, 7.803, 10.977], [-5.346, 4.014, 11.044], [0.397, 3.942, 11.175], [-2.533, 3.071, 11.405], [-7.25, 7.319, 11.366], [-5.339, 10.154, 11.49], [-4.195, 11.649, 13.339], [1.911, 7.148, 13.442], [-4.161, 7.079, 13.44], [-2.143, 10.097, 13.514], [-6.327, 8.658, 13.595], [-2.088, 5.572, 13.71], [-0.048, 4.196, 13.729], [-0.105, 8.683, 13.842], [-5.286, 5.678, 15.497], [-3.19, 8.644, 15.478], [0.996, 5.695, 15.556], [-1.098, 2.702, 15.556], [-5.239, 10.154, 15.503], [-7.372, 7.131, 15.516], [-1.135, 7.122, 15.644], [-3.174, 4.221, 15.668], [-4.23, 11.578, 17.561], [-0.065, 8.626, 17.631], [-6.308, 8.635, 17.534], [-2.145, 5.681, 17.663], [-4.234, 7.156, 17.563], [-0.06, 4.193, 17.592], [-2.145, 10.103, 17.566], [2.032, 7.154, 17.601], [-3.193, 8.631, 19.597], [0.987, 5.67, 19.596], [-5.278, 5.681, 19.594], [-1.097, 2.722, 19.608], [-3.193, 4.195, 19.644], [-7.36, 7.152, 19.588], [-1.09, 7.172, 19.638], [-5.28, 10.096, 19.595], [-2.135, 5.701, 21.6], [-6.33, 8.606, 21.6], [-0.057, 8.635, 21.645], [-4.233, 11.571, 21.59], [2.021, 7.138, 21.644], [-2.144, 10.109, 21.652], [-0.051, 4.206, 21.636], [-4.234, 7.154, 21.656]]}}], "notes_on_the_results": {"notes": ["at electron barriers under 0.09 eV the Fermi level is inside r²SCAN's own conduction band, whose electrons may hold the barrier up", "in its cell the two crystals have mixed, so the interface isn't abrupt: the barrier there is that of the mixed layer found, and not of the contact's own crystal and face, and the interface energy includes the heat of that reaction, as far as this thin cell and short search let it go", "the search could add or remove atoms at the chemical potentials given, as if from a reservoir, and the interface energy includes what that gained; had the two crystals been their only source, with pure elements left over, the same cells would give 1.85 J/m², or less if those elements reacted in turn"]}, "run_times": ["structure search with the learned potential PET-MAD (134 atoms): 839 s on 16 vCPUs (AMD EPYC).", "r²SCAN relaxation in our DFT code (134 atoms): 160 s on 16 vCPUs (AMD EPYC).", "r²SCAN single point in our DFT code (134 atoms): 913 s on 16 vCPUs (AMD EPYC)."]}